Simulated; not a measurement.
{"formula": "ScMg8", "space_group": "I4/mmm", "property": "optical response and colour of a metal", "method": {"name": "r²SCAN", "program": "dft", "known_error": "In our tests on 21 metals, its reflectance near 633 nm missed the measured one by 4 percentage points in the median, but by 19 to 28 in copper, TiN and AuAl₂, and in an earlier test by 38 in VN."}, "notes": ["The spectrum is that of independent particles, without local fields or spin–orbit coupling. The free electrons' damping isn't calculated, but taken as 0.1 eV. The transitions between bands are smeared by 0.1 eV, and their lifetimes, which would smooth peaks and dips, are left out.", "A reflectance is a flat surface's at normal incidence, and the colour is that of its mirror reflection in daylight. They and ε are means over polarisations. The film is free-standing and has that mean ε, and the sunlight is AM1.5G. The sphere is far smaller than the wavelength, and a value for a range is a mean over photon energy.", "The lowest plasmon is taken as the first energy at which ε₁ rises through zero with an ε₂ under 2, or under 5 if that zero is sharp. The strongest peak of energy loss can lie far higher. Over 8 eV ε₁ often grazes zero, so the plasmon can be many eV wide, and another zero could have counted. Its energy hasn't been tested against measurement."], "structure": {"cell": {"a": 9.402, "c": 4.632}, "sites": [["Sc", "2a", 0, 0, 0], ["Mg", "8h", 0.3321, 0.3321, 0], ["Mg", "8i", 0.3344, 0, 0]], "relaxed_in": "r²SCAN", "starting_structure": "a calculated one from the Alexandria database"}, "values": {"unscreened_plasma_energy_of_free_electrons_eV": 4.87, "least_unscreened_plasma_energy_over_polarisations_eV": 4.64, "polarisation_of_plasmon_and_onset": "along c", "lowest_plasmon_eV": 11.12, "interband_onset_eV": null, "reflectance_percent": {"450 nm": 79, "550 nm": 79, "633 nm": 79, "650 nm": 79}, "permittivity_at_633_nm": {"ε1": -23, "ε2": 20}, "interband_ε2": {"0.5 eV": 121, "0.75 eV": 114, "1 eV": 55, "1.25 eV": 35, "1.5 eV": 31, "2 eV": 19, "3 eV": 6.6, "5 eV": 1.1}, "plasmonic_quality_−ε1/ε2_at_633_nm": 1.2, "colour_CIELAB": {"L*": 91, "a*": 0, "b*": 0, "C*": 0}, "sunlight_absorbed_by_an_opaque_piece_percent": 21, "daylight_through_a_10_nm_film_percent": 20, "width_of_hyperbolic_range_eV": 0.0, "absorption_of_a_small_sphere_in_water_um2_per_um3": {"400 to 700 nm": 9.8, "700 to 1350 nm": 2.7}, "mean_interband_ε2_from_800_to_2500_nm": 67}, "ground_state": {"method": "r²SCAN", "program": "dft", "energy_above_hull_meV_per_atom": 10, "magnetic_order": "none"}, "notes_on_the_results": {"notes": ["The free electrons' plasma energy is 4.87 eV (4.6 across c and 5.3 along c). The plasmon is given for light polarised along c, where the crystal conducts best. With the transitions between bands, the lowest plasmon lies at 11.12 eV, where that polarisation's ε₁ rises through zero and ε₂, with the free electrons' part, is 0.09.", "For light polarised along c, the ε₂ of the transitions between bands is already over 1 at 0.3 eV, the lowest energy that is looked at, so no onset is given. A clear window, in which it stays under 1 just above the plasmon, is looked for only where the plasmon lies under 5 eV.", "At 633 nm, depending on the polarisation, it reflects 80% across c and 76% along c, a contrast of 4 points.", "The absorption of a small sphere of it in water has no strong, clear peak between 0.5 and 5 eV, but rises to 367 μm² per μm³ by 5 eV. The sphere's plasmon needs ε₁ near −3.5 and a small ε₂."]}, "run_times": {"this_property": ["r²SCAN single point with independent-particle optics (9 atoms, 320 k-points, 80-point k-mesh for the optics, 111 bands, k·p interpolation between the k-points): 60 s on 4 vCPUs (AMD EPYC)."]}}